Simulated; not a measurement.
{"series": "added H, on bare Ag(111)", "what_changes": "the coverage", "about": "These values are gathered from the members' own records, and the series may have further members that aren't given here. A pair of members is compared in the methods that have both. The methods disagree on it if two put it in opposite orders, each by more than any stated margin, and it's otherwise too close to tell if one is within that margin. Signs are counted likewise. A percentage is null where the mean size is within the margin. Agreement between methods doesn't show that they're right.", "quantities": [{"quantity": "the mean energy of 1/2 H₂(g) → H(surface), in eV"}, {"quantity": "the change of the work function, in eV", "methods_and_checks": [{"for": ["1.2 per nm², or 1/12 for each (1×1) cell of the unreconstructed face", "3.5 per nm², or 1/4 for each (1×1) cell of the unreconstructed face", "4.6 per nm², or 1/3 for each (1×1) cell of the unreconstructed face", "6.9 per nm², or 1/2 for each (1×1) cell of the unreconstructed face", "10.4 per nm², or 3/4 for each (1×1) cell of the unreconstructed face", "13.9 per nm², or 1 for each (1×1) cell of the unreconstructed face"], "about": "r²SCAN+rVV10, on the lowest structures that a search on learned potentials and DFT's relaxations found. A mean or a change counts from the starting surface. RPBE and rev-vdW-DF2 are single points on the r²SCAN+rVV10 structures and lattice, and of those only rev-vdW-DF2 has dispersion. The cell keeps the untreated lattice, so a modified layer can be strained. Energies have no zero-point, thermal or spin–orbit terms, and none is a barrier. Against measurements, r²SCAN+rVV10 overbound atoms on metals by a mean 12% of their bonds (28% for halogens), where RPBE erred by 5%, and its shifts of levels were off by 38%. Both missed our marks."}, {"for": ["20.8 per nm², or 3/2 for each (1×1) cell of the unreconstructed face", "27.8 per nm², or 2 for each (1×1) cell of the unreconstructed face"], "about": "r²SCAN+rVV10, on the lowest structures that a search on learned potentials and DFT's relaxations found. A mean or a change counts from the starting surface. RPBE and rev-vdW-DF2 are single points on the r²SCAN+rVV10 structures and lattice, and of those only rev-vdW-DF2 has dispersion. The cell keeps the untreated lattice, so a modified layer can be strained. Energies have no zero-point, thermal or spin–orbit terms, and none is a barrier. Against measurements, r²SCAN+rVV10 overbound atoms on metals by a mean 12% of their bonds (28% for halogens), where RPBE erred by 5%, and its shifts of levels were off by 38%. Both missed our marks. A rebuilt layer's shift of levels depends on the structure that its search ended in, which all the methods share. In 76 such layers a second search moved it by a mean 22% (0.24 eV) in r²SCAN+rVV10, and by up to 2 eV, with a change of sign. It moved 78 plain overlayers' shifts by a mean 4%, and seven of those by 0.05 to 0.5 eV."}], "members": [{"member": "1.2 per nm², or 1/12 for each (1×1) cell of the unreconstructed face", "r²SCAN+rVV10": 0.03, "RPBE": 0.03, "rev-vdW-DF2": 0.02}, {"member": "3.5 per nm², or 1/4 for each (1×1) cell of the unreconstructed face", "r²SCAN+rVV10": 0.08, "RPBE": 0.09, "rev-vdW-DF2": 0.07}, {"member": "4.6 per nm², or 1/3 for each (1×1) cell of the unreconstructed face", "r²SCAN+rVV10": 0.14, "RPBE": 0.16, "rev-vdW-DF2": 0.12}, {"member": "6.9 per nm², or 1/2 for each (1×1) cell of the unreconstructed face", "r²SCAN+rVV10": 0.23, "RPBE": 0.24, "rev-vdW-DF2": 0.17}, {"member": "10.4 per nm², or 3/4 for each (1×1) cell of the unreconstructed face", "r²SCAN+rVV10": 0.38, "RPBE": 0.37, "rev-vdW-DF2": 0.27}, {"member": "13.9 per nm², or 1 for each (1×1) cell of the unreconstructed face", "r²SCAN+rVV10": 0.49, "RPBE": 0.45, "rev-vdW-DF2": 0.33}, {"member": "20.8 per nm², or 3/2 for each (1×1) cell of the unreconstructed face", "r²SCAN+rVV10": 0.21, "RPBE": 0.19, "rev-vdW-DF2": 0.09}, {"member": "27.8 per nm², or 2 for each (1×1) cell of the unreconstructed face", "r²SCAN+rVV10": 0.53, "RPBE": 0.45, "rev-vdW-DF2": 0.31}], "agreement": {"margin": 0.03, "all methods": {"on_each_member's_sign": {"agree": 7, "disagree": 0, "too_close_to_tell": 1}, "on_each_pair's_order": {"agree": 24, "disagree": 0, "too_close_to_tell": 4}}, "RPBE against r²SCAN+rVV10": {"on_each_member's_sign": {"agree": 7, "disagree": 0, "too_close_to_tell": 1}, "on_each_pair's_order": {"agree": 25, "disagree": 0, "too_close_to_tell": 3}, "mean_difference": -0.0138, "mean_absolute_difference_as_percent_of_the_mean_size": 9.1, "mean_absolute_difference_in_changes_between_members_as_percent_of_their_mean_size": 16.7}, "rev-vdW-DF2 against r²SCAN+rVV10": {"on_each_member's_sign": {"agree": 7, "disagree": 0, "too_close_to_tell": 1}, "on_each_pair's_order": {"agree": 24, "disagree": 0, "too_close_to_tell": 4}, "mean_difference": -0.0887, "mean_absolute_difference_as_percent_of_the_mean_size": 34.0, "mean_absolute_difference_in_changes_between_members_as_percent_of_their_mean_size": 40.9}}}, {"quantity": "the energy to take off Ag(g), in eV", "methods_and_checks": ["r²SCAN+rVV10. Each value is one local removal from the lowest structure that a search found, with ligands from within 5 Å. What stays behind was only relaxed, so a value is an upper bound, and can jump by several eV between members with the atom that was within reach and how well its hole heals. All the methods share those structures, so their agreement doesn't make such a jump a trend in etching. None has been checked against a measurement. RPBE and rev-vdW-DF2 are single points on the r²SCAN+rVV10 structures and lattice, and of those only rev-vdW-DF2 has dispersion. The cell keeps the untreated lattice, so a modified layer can be strained. Energies have no zero-point, thermal or spin–orbit terms, and none is a barrier."], "members": [{"member": "1.2 per nm², or 1/12 for each (1×1) cell of the unreconstructed face", "note": "Bonds cut: 9 Ag–Ag and 1 Ag–H.", "r²SCAN+rVV10": 3.8, "RPBE": 2.29, "rev-vdW-DF2": 3.3}, {"member": "3.5 per nm², or 1/4 for each (1×1) cell of the unreconstructed face", "note": "Bonds cut: 9 Ag–Ag and 1 Ag–H. With the rest in its lowest known form it would be 3.69 eV in r²SCAN+rVV10.", "r²SCAN+rVV10": 3.87, "RPBE": 2.43, "rev-vdW-DF2": 3.39}, {"member": "4.6 per nm², or 1/3 for each (1×1) cell of the unreconstructed face", "note": "Bonds cut: 9 Ag–Ag and 1 Ag–H.", "r²SCAN+rVV10": 3.96, "RPBE": 2.46, "rev-vdW-DF2": 3.44}, {"member": "6.9 per nm², or 1/2 for each (1×1) cell of the unreconstructed face", "note": "Bonds cut: 9 Ag–Ag and 2 Ag–H.", "r²SCAN+rVV10": 3.96, "RPBE": 2.46, "rev-vdW-DF2": 3.44}, {"member": "10.4 per nm², or 3/4 for each (1×1) cell of the unreconstructed face", "note": "Bonds cut: 9 Ag–Ag and 2 Ag–H.", "r²SCAN+rVV10": 3.81, "RPBE": 2.35, "rev-vdW-DF2": 3.31}, {"member": "13.9 per nm², or 1 for each (1×1) cell of the unreconstructed face", "note": "Bonds cut: 9 Ag–Ag and 3 Ag–H.", "r²SCAN+rVV10": 3.57, "RPBE": 2.14, "rev-vdW-DF2": 3.19}, {"member": "20.8 per nm², or 3/2 for each (1×1) cell of the unreconstructed face", "note": "Bonds cut: 9 Ag–Ag and 4 Ag–H.", "r²SCAN+rVV10": 3.64, "RPBE": 2.22, "rev-vdW-DF2": 3.15}, {"member": "27.8 per nm², or 2 for each (1×1) cell of the unreconstructed face", "note": "Bonds cut: 9 Ag–Ag and 4 Ag–H.", "r²SCAN+rVV10": 4.0, "RPBE": 2.33, "rev-vdW-DF2": 3.33}], "agreement": {"margin": 0.03, "all methods": {"on_each_member's_sign": {"agree": 8, "disagree": 0}, "on_each_pair's_order": {"agree": 18, "disagree": 4, "too_close_to_tell": 6}}, "RPBE against r²SCAN+rVV10": {"on_each_member's_sign": {"agree": 8, "disagree": 0}, "on_each_pair's_order": {"agree": 20, "disagree": 3, "too_close_to_tell": 5}, "mean_difference": -1.49, "mean_absolute_difference_as_percent_of_the_mean_size": 39.0, "mean_absolute_difference_in_changes_between_members_as_percent_of_their_mean_size": 46.0}, "rev-vdW-DF2 against r²SCAN+rVV10": {"on_each_member's_sign": {"agree": 8, "disagree": 0}, "on_each_pair's_order": {"agree": 20, "disagree": 4, "too_close_to_tell": 4}, "mean_difference": -0.508, "mean_absolute_difference_as_percent_of_the_mean_size": 13.3, "mean_absolute_difference_in_changes_between_members_as_percent_of_their_mean_size": 45.0}}}, {"quantity": "the energy to take off AgH(g), in eV", "methods_and_checks": ["r²SCAN+rVV10. Each value is one local removal from the lowest structure that a search found, with ligands from within 5 Å. What stays behind was only relaxed, so a value is an upper bound, and can jump by several eV between members with the atom that was within reach and how well its hole heals. All the methods share those structures, so their agreement doesn't make such a jump a trend in etching. None has been checked against a measurement. RPBE and rev-vdW-DF2 are single points on the r²SCAN+rVV10 structures and lattice, and of those only rev-vdW-DF2 has dispersion. The cell keeps the untreated lattice, so a modified layer can be strained. Energies have no zero-point, thermal or spin–orbit terms, and none is a barrier."], "members": [{"member": "1.2 per nm², or 1/12 for each (1×1) cell of the unreconstructed face", "note": "Bonds cut: 9 Ag–Ag and 3 Ag–H. It had none of its 1 ligand, and took 1 from other atoms.", "r²SCAN+rVV10": 3.65, "RPBE": 2.09, "rev-vdW-DF2": 3.05}, {"member": "3.5 per nm², or 1/4 for each (1×1) cell of the unreconstructed face", "note": "Bonds cut: 9 Ag–Ag and 3 Ag–H. It had none of its 1 ligand, and took 1 from other atoms.", "r²SCAN+rVV10": 3.56, "RPBE": 2.04, "rev-vdW-DF2": 2.99}, {"member": "4.6 per nm², or 1/3 for each (1×1) cell of the unreconstructed face", "note": "Bonds cut: 9 Ag–Ag and 3 Ag–H. It had none of its 1 ligand, and took 1 from other atoms.", "r²SCAN+rVV10": 3.5, "RPBE": 1.93, "rev-vdW-DF2": 2.93}, {"member": "6.9 per nm², or 1/2 for each (1×1) cell of the unreconstructed face", "note": "Bonds cut: 9 Ag–Ag and 3 Ag–H. It had none of its 1 ligand, and took 1 from other atoms.", "r²SCAN+rVV10": 3.39, "RPBE": 1.8, "rev-vdW-DF2": 2.83}, {"member": "10.4 per nm², or 3/4 for each (1×1) cell of the unreconstructed face", "note": "Bonds cut: 9 Ag–Ag and 3 Ag–H. It had 1 of its 1 ligand already.", "r²SCAN+rVV10": 3.51, "RPBE": 1.91, "rev-vdW-DF2": 2.94}, {"member": "13.9 per nm², or 1 for each (1×1) cell of the unreconstructed face", "note": "Bonds cut: 9 Ag–Ag and 4 Ag–H. It had 1 of its 1 ligand already.", "r²SCAN+rVV10": 3.25, "RPBE": 1.58, "rev-vdW-DF2": 2.74}, {"member": "20.8 per nm², or 3/2 for each (1×1) cell of the unreconstructed face", "note": "Bonds cut: 6 Ag–Ag and 3 Ag–H. It had 1 of its 1 ligand already.", "r²SCAN+rVV10": 3.04, "RPBE": 1.73, "rev-vdW-DF2": 2.52}, {"member": "27.8 per nm², or 2 for each (1×1) cell of the unreconstructed face", "note": "Bonds cut: 9 Ag–Ag and 5 Ag–H. It had 1 of its 1 ligand already.", "r²SCAN+rVV10": 3.41, "RPBE": 1.63, "rev-vdW-DF2": 2.74}], "agreement": {"margin": 0.03, "all methods": {"on_each_member's_sign": {"agree": 8, "disagree": 0}, "on_each_pair's_order": {"agree": 23, "disagree": 2, "too_close_to_tell": 3}}, "RPBE against r²SCAN+rVV10": {"on_each_member's_sign": {"agree": 8, "disagree": 0}, "on_each_pair's_order": {"agree": 24, "disagree": 2, "too_close_to_tell": 2}, "mean_difference": -1.57, "mean_absolute_difference_as_percent_of_the_mean_size": 46.1, "mean_absolute_difference_in_changes_between_members_as_percent_of_their_mean_size": 66.7}, "rev-vdW-DF2 against r²SCAN+rVV10": {"on_each_member's_sign": {"agree": 8, "disagree": 0}, "on_each_pair's_order": {"agree": 25, "disagree": 0, "too_close_to_tell": 3}, "mean_difference": -0.571, "mean_absolute_difference_as_percent_of_the_mean_size": 16.7, "mean_absolute_difference_in_changes_between_members_as_percent_of_their_mean_size": 24.7}}}]}